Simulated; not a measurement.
{"formula": "SrAg2Zn", "space_group": "Pnma", "property": "optical response and colour of a metal", "method": {"name": "r²SCAN", "program": "dft", "known_error": "In our tests on 21 metals, its reflectance near 633 nm missed the measured one by 4 percentage points in the median, but by 19 to 28 in copper, TiN and AuAl₂, and in an earlier test by 38 in VN."}, "notes": ["The spectrum is that of independent particles, without local fields or spin–orbit coupling. The free electrons' damping isn't calculated, but taken as 0.1 eV. The transitions between bands are smeared by 0.1 eV, and their lifetimes, which would smooth peaks and dips, are left out.", "A reflectance is a flat surface's at normal incidence, and the colour is that of its mirror reflection in daylight. They and ε are means over polarisations. The film is free-standing and has that mean ε, and the sunlight is AM1.5G. The sphere is far smaller than the wavelength, and a value for a range is a mean over photon energy.", "r²SCAN puts the filled d bands of Ag too high, so any transitions from them begin too low, in a true metal by some tenths of an eV.", "The lowest plasmon is taken as the first energy at which ε₁ rises through zero with an ε₂ under 2, or under 5 if that zero is sharp. The strongest peak of energy loss can lie far higher. Over 8 eV ε₁ often grazes zero, so the plasmon can be many eV wide, and another zero could have counted. Its energy hasn't been tested against measurement."], "values": {"unscreened_plasma_energy_of_free_electrons_eV": 4.28, "least_unscreened_plasma_energy_over_polarisations_eV": 3.58, "polarisation_of_plasmon_and_onset": "along b", "lowest_plasmon_eV": 8.61, "interband_onset_eV": null, "reflectance_percent": {"450 nm": 64, "550 nm": 68, "633 nm": 72, "650 nm": 72}, "permittivity_at_633_nm": {"ε1": -12, "ε2": 15}, "interband_ε2": {"0.5 eV": 73, "0.75 eV": 46, "1 eV": 32, "1.25 eV": 23, "1.5 eV": 21, "2 eV": 14, "3 eV": 5.4, "5 eV": 3.2}, "plasmonic_quality_−ε1/ε2_at_633_nm": 0.83, "colour_CIELAB": {"L*": 86, "a*": 1, "b*": 4, "C*": 4}, "sunlight_absorbed_by_an_opaque_piece_percent": 29, "daylight_through_a_10_nm_film_percent": 32, "width_of_hyperbolic_range_eV": 0.0, "absorption_of_a_small_sphere_in_water_um2_per_um3": {"400 to 700 nm": 25, "700 to 1350 nm": 4.2}, "mean_interband_ε2_from_800_to_2500_nm": 36}, "structure": {"cell": {"a": 8.189, "b": 7.379, "c": 5.92}, "sites": [["Sr", "4c", 0.0358, 0.25, 0.1302], ["Ag", "8d", 0.1706, 0.0593, 0.5947], ["Zn", "4c", 0.3758, 0.25, 0.8629]], "relaxed_in": "r²SCAN", "starting_structure": "a calculated one from the Alexandria database"}, "ground_state": {"method": "r²SCAN", "program": "dft", "energy_above_hull_meV_per_atom": 30, "magnetic_order": "none"}, "notes_on_the_results": {"notes": ["The free electrons' plasma energy is 4.28 eV (3.8 along a, 5.3 along b and 3.6 along c). The plasmon is given for light polarised along b, where the crystal conducts best. That polarisation's ε₁ first rises through zero at 4.87 eV, but with an ε₂ of 3.2 that is too damped to count as a plasmon. With such a loss a zero counts only if its width is under a fifth of its energy, and this one's width is 3.49 eV. The lowest zero that is sharp, or has little loss, is the plasmon at 8.61 eV.", "Up to 8 eV, the mean ε₂ of the transitions between bands has a local peak of 3.6 at 5.4 eV. For light polarised along b, the ε₂ of the transitions between bands is already over 1 at 0.3 eV, the lowest energy that is looked at, so no onset is given. A clear window, in which it stays under 1 just above the plasmon, is looked for only where the plasmon lies under 5 eV.", "At 633 nm, by axis, ε is −12 + 23i along a, −13 + 6.0i along b and −13 + 15i along c. Depending on the polarisation, it reflects 67% along a, 81% along b and 69% along c, a contrast of 14 points.", "Between 0.5 and 5 eV, a small sphere of it in water absorbs with its most prominent peak at 3.84 eV, where its cross-section for each volume is 138 μm² per μm³ and ε is −2.8 + 2.1i for the polarisation that absorbs most. The sphere's plasmon needs ε₁ near −3.5 and a small ε₂.", "From 6.44 eV to 7.19 eV, ε₁ is negative for one polarisation and positive for another, and that is the widest of several such stretches. But to count as hyperbolic it has to be larger in size than ε₂ in both, and no such range is 0.05 eV wide. Within that stretch it comes nearest at 6.88 eV, where ε is −0.40 + 2.4i along a, −0.56 + 2.5i along b and 0.17 + 2.7i along c."]}, "run_times": {"this_property": ["r²SCAN single point with independent-particle optics (16 atoms, 180 k-points, 90-point k-mesh for the optics, 243 bands, k·p interpolation between the k-points): 59 s on 16 vCPUs (AMD EPYC)."]}}